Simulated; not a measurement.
{"formula": "CaHf8S16", "space_group": "P-3m1", "property": "band gap", "method": {"name": "HSE06, without phonons or spin–orbit coupling", "program": "dft", "known_error": "In our tests HSE06 closed several narrow gaps, of up to 0.3 eV, and an optical one of 0.75 eV. A zero can also be false where the real crystal has a lower symmetry."}, "notes": ["The calculation keeps the crystal's symmetry, so it could miss a gap that needs orbitals or charges to order, or atoms to pair."], "values": {"band_gap_eV": 0.0}, "structure": {"cell": {"a": 7.214, "c": 12.666}, "sites": [["Ca", "1a", 0, 0, 0], ["Hf", "2c", 0, 0, 0.2773], ["Hf", "6i", 0.4981, 0.5019, 0.2664], ["S", "2d", "1/3", "2/3", 0.1485], ["S", "2d", "1/3", "2/3", 0.6222], ["S", "6i", 0.1649, 0.8351, 0.8496], ["S", "6i", 0.1688, 0.8312, 0.3834]], "relaxed_in": "r²SCAN+rVV10", "starting_structure": "a guess, made by putting other elements into another crystal's structure, and relaxing or resizing it with learned potentials"}, "ground_state": {"method": "r²SCAN+rVV10", "program": "dft", "energy_above_hull_meV_per_atom": 7, "band_gap_eV": 0.0, "band_gap_with_spin_orbit_eV": 0.0, "magnetic_order": "none"}, "notes_on_the_results": {"notes": ["The remaining notes are on the crystal's structure and ground state.", "The ground state's Fermi level lies about 0.4 eV above a gap of about 1.4 eV, with 2 electrons between them for every 25 atoms."]}, "run_times": {"this_property": ["HSE06 single point with band energies (25 atoms, 36 k-points, bands at 6 k-points): 71 s on 32 vCPUs (Intel Xeon)."]}}